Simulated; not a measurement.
{"formula": "Li4YOsO6", "space_group": "C2", "property": "Bader charges", "method": {"name": "r²SCAN, with Bader's analysis of the density", "program": "our DFT code", "known_error": "In our tests on over 100 crystals, our DFT code's and VASP's mean charges of an element differed by 0.01 e in the median, and by about 0.3 e at most, in perchlorates, where our DFT code's match a calculation with all the electrons."}, "notes": ["A Bader charge is not an oxidation state: in a salt it's usually smaller, and in an alloy it also counts how the atoms share the space.", "Our own script averages the atoms' charges, and gives any maximum of the density on a bond between two like atoms of a non-metal or metalloid to those atoms.", "The values leave out spin–orbit coupling.", "The remaining notes are on the crystal's structure and ground state.", "With spin–orbit coupling a gap in r²SCAN is usually too narrow, so it needn't be nearer the real one than the gap without.", "The magnetic orders were compared without spin–orbit coupling, which is strong on Os, and can change which is lowest.", "r²SCAN can choose the wrong magnetic order, or give one to a crystal that really has none."], "caution": "The crystal's structure or ground state is in some doubt; see the notes after the results.", "values": {"mean_charges_e": {"Li": 0.9, "Y": 2.18, "Os": 2.21, "O": -1.33}, "mean_basin_volumes_Å3": {"Li": 3.2, "Y": 11.9, "Os": 10.8, "O": 14.7}}, "structure": {"cell": {"a": 5.32, "b": 9.48, "c": 5.154, "beta": 107.57}, "sites": [["Li", "2a", 0, 0, 0], ["Li", "2a", 0, 0.2811, 0], ["Li", "2a", 0, 0.6781, 0], ["Li", "2b", 0, 0.8138, 0.5], ["Y", "2b", 0, 0.4793, 0.5], ["Os", "2b", 0, 0.1485, 0.5], ["O", "4c", 0.2128, 0.0003, 0.7351], ["O", "4c", 0.2353, 0.1508, 0.2658], ["O", "4c", 0.2238, 0.2972, 0.7356]], "relaxed_in": "r²SCAN", "starting_structure": "a calculated one from the Open Quantum Materials Database"}, "ground_state": {"method": "r²SCAN", "program": "our DFT code", "energy_above_hull_meV_per_atom": 35, "magnetic_order": "antiferromagnetic"}, "notes_on_the_results": {"notes": ["The remaining notes are on the crystal's structure and ground state.", "Without a U, the gap in r²SCAN of a compound with moments on an open d shell can be several times too narrow."]}, "run_times": {"this_property": ["Our DFT code, r²SCAN single point with Bader charges (24 atoms, 144 k-points, spin-polarised): 33 s on 16 vCPUs (Intel Xeon)."]}}